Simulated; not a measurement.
{"formula": "BaZn2As2", "space_group": "Pnma", "property": "point defect", "of": {"defect": "interstitial H"}, "method": {"name": "DD-RSH-CAM supercell at one k-point, with the atoms held where r²SCAN left them after a search in PBEsol, and corrected for its size", "program": "VASP 6.6.1, with our DFT code for the band gap and the permittivities, and pydefect 0.10.1 for the correction", "known_error": "Hydrogen's levels were 0.13 eV from measured ones on average in eight semiconductors."}, "notes": ["Those differ slightly, which adds to the error of any difference between the runs, and can by itself fail a check.", "Only its likeliest places were calculated, so a lower one may have been missed. Only the nearest neighbours are listed, so longer bonds may be left out."], "caution": "Some of these results are doubtful; see the notes after them.", "structure": {"cell": {"a": 10.032, "b": 4.246, "c": 10.874}, "sites": [["Ba", "4c", 0.247, 0.25, 0.3262], ["Zn", "4c", 0.048, 0.25, 0.6172], ["Zn", "4c", 0.099, 0.25, 0.0505], ["As", "4c", 0.3504, 0.25, 0.0399], ["As", "4c", 0.4788, 0.25, 0.6595]], "relaxed_in": "r²SCAN", "starting_structure": "a measured one from the Crystallography Open Database"}, "values": {"host_band_gap_eV": 0.75, "stable_charges": [1, -1], "transition_levels": [{"charges": "+1/-1", "above_valence_band_eV": 0.4, "below_conduction_band_eV": 0.35}]}, "ground_state": {"method": "r²SCAN", "program": "our DFT code", "energy_above_hull_meV_per_atom": 0, "magnetic_order": "none"}, "notes_on_the_results": {"notes": ["Charges from +1 to −1 were calculated, in a supercell of 60 atoms whose images lie 10.0 Å apart. There, at one mean-value k-point, away from Γ, VASP relaxed twelve defect structures with PBEsol, and then, with r²SCAN, the best at each charge that the defect held. A relaxation stops, often at its first step in the second functional, once it is predicted to gain under 4 meV more in the first or 8 meV in the second, and that gain is counted. One that runs out of steps may have up to 50 meV left. The size correction (after Kumagai and Oba) uses a static permittivity of 19 to 24 by axis, from our DFT code's perturbation theory with r²SCAN. That functional gives this crystal a direct gap of only 0.54 eV, so the permittivity is a rough one, from a coarse k-mesh that avoids the points of high symmetry.", "VASP then ran DD-RSH-CAM on three of the defect's structures and on the perfect cell, with the atoms held. Those are the states that were stable in r²SCAN or might become so, and the hybrid hasn't tested any other charge. The valence-band top is the perfect cell's highest level, moved by r²SCAN's step from its k-point to the true top, and the gap of 0.8 eV is DD-RSH-CAM's by our DFT code. DD-RSH-CAM's share of exact exchange falls from 100% at short range to 8% at long range, which is the inverse of the crystal's electronic permittivity, and is half way between at 0.4 Å.", "As the Fermi level rises through the gap, the defect's charge goes from +1 to −1. (+1/−1) lies 0.40 eV above the valence-band top and 0.35 eV below the conduction-band bottom. It takes more than one electron at once (negative U), and there the charge 0 lies 0.34 eV higher by a hydrogen-like estimate.", "Counting from the valence-band top, the study from r²SCAN's energies, in HSE06's gap of 0.8 eV, has (+1/−1) at 0.24 eV. That puts (+1/−1) 0.54 eV below HSE06's conduction-band bottom.", "At a charge of +1, it has 1 As at 1.51 Å. At a charge of −1, it has 1 Zn at 1.64 Å and 2 Ba at 2.39 Å.", "The remaining notes are on the crystal's structure and ground state.", "Learned potentials relaxed some other structures of this formula and put them higher, and DFT didn't calculate them, so one may still be lower.", "At its size, the gap in r²SCAN is typically 20 to 40% too narrow, by our tests, and can be under half the real one."]}, "run_times": {"this_property": ["Our DFT code, r²SCAN DFPT permittivity and Born charges with their ground state (20 atoms, 84 k-points, further k-points of its own for the field's response): 9.5 min on 16 vCPUs (Intel Xeon).", "Our DFT code, RPA@r²SCAN dielectric matrix at one q-point with its ground state (20 atoms, 2 k-points, 1,932 empty bands, 150 eV screening cutoff): 1.8 min on 16 vCPUs (AMD EPYC).", "Our DFT code, DD-RSH-CAM single point (20 atoms, 32 k-points): 2.1 min on 32 vCPUs (Intel Xeon).", "Our DFT code, r²SCAN single point (20 atoms, 24 k-points): 17 s on 4 vCPUs (Intel Xeon 6975P-C).", "Our DFT code, HSE06 single point (20 atoms, 32 k-points): 1.8 min on 32 vCPUs (AMD EPYC).", "Our DFT code, r²SCAN single point with band energies (20 atoms, 63 k-points, bands at 4 k-points): 18 s on 4 vCPUs (AMD EPYC 9R45).", "Our DFT code, r²SCAN DFPT permittivity and Born charges with their ground state (20 atoms, 20 k-points): 46 s on one H100 GPU.", "Our DFT code, r²SCAN DFPT Γ-point phonons with their ground state (20 atoms, 20 k-points): 24 min on 16 vCPUs (AMD EPYC).", "pydefect, finite-size charge corrections, 14 runs: 2 to 3 s each on 4 vCPUs, summing to 38 s.", "Its runs, timed or not, include those on the perfect crystal, and the semilocal search for the defect's structures."]}}